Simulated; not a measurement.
{"formula": "MgSeO4", "space_group": "Cmcm", "property": "point defect", "of": {"defect": "interstitial O"}, "method": {"name": "r²SCAN supercell at one k-point, searched from several starting structures in PBEsol, corrected for its size, and set against HSE06's band edges", "program": "VASP 6.6.1, with our DFT code for the band edges and the permittivity, and pydefect 0.10.1 for the correction", "known_error": "This sort of defect wasn't checked systematically, but donors' levels deeper than 0.1 eV were 0.4 eV from measured ones on average, and anion vacancies' 0.6 eV; formation energies were 0.5 eV off for Schottky and Frenkel pairs, nearly all in halides, and a like calculation of neutral oxygen vacancies was 0.8 eV off."}, "notes": ["Charges from +2 to −2 were calculated, in a supercell of 96 atoms whose images lie 10.9 Å apart. There, at one mean-value k-point, away from Γ, VASP relaxed 18 defect structures with PBEsol, and then, with r²SCAN, the best at each charge that the defect held. A relaxation stops, often at its first step in the second functional, once it is predicted to gain under 4 meV more in the first or 8 meV in the second, and that gain is counted. One that runs out of steps may have up to 50 meV left. The size correction (after Kumagai and Oba) uses a static permittivity of 5.5 to 9.4 by axis.", "Each charge's spin was chosen at a k-point that splits degenerate levels, and in PBEsol unless another came close there, so a higher one may be the true one. Only its likeliest places were calculated, so a lower one may have been missed. Only the nearest neighbours are listed, so longer bonds may be left out.", "The remaining notes are on the crystal's structure and ground state.", "The gap in r²SCAN is typically 20 to 30% too narrow, by our tests."], "caution": "Some of these results are doubtful; see the notes after them.", "values": {"stable_charges": null, "transition_levels": null, "formation_energy_with_fermi_level_at_valence_band_top_eV": null, "formation_energy_with_fermi_level_in_mid_gap_eV": null}, "structure": {"cell": {"a": 5.441, "b": 8.197, "c": 6.504}, "sites": [["Mg", "4a", 0, 0, 0], ["Se", "4c", 0, 0.3517, 0.25], ["O", "8f", 0, 0.2444, 0.0406], ["O", "8g", 0.2472, 0.4717, 0.25]], "relaxed_in": "r²SCAN", "starting_structure": "a calculated one from the Materials Project"}, "ground_state": {"method": "r²SCAN", "program": "our DFT code", "energy_above_hull_meV_per_atom": 0, "magnetic_order": "none"}, "notes_on_the_results": {"notes": ["The band edges are HSE06's, by our DFT code, 5.3 eV apart. Aligned by the mean electrostatic potential, HSE06's valence-band top lies 0.88 eV below r²SCAN's, and its conduction-band bottom 0.48 eV above r²SCAN's, whose gap is 3.99 eV with the supercell's settings. Unless it is said below, a deep level stays put while those edges move, so its depth changes by that edge's shift.", "The defect's levels aren't settled, since at a charge of 0 a run didn't finish or didn't settle.", "The study goes on without counting those runs of the defect, so none of the numbers below is settled. As the Fermi level rises through the gap, the defect's charge goes from +2 to +1, then 0, then −2. (+2/+1) lies 0.08 eV above the valence-band top and 5.26 eV below the conduction-band bottom. (+1/0) lies 1.30 eV above the valence-band top and 4.04 eV below the conduction-band bottom. (0/−2) lies 3.82 eV above the valence-band top and 1.52 eV below the conduction-band bottom. It takes more than one electron at once (negative U), and there the charge −1 lies 0.12 eV higher.", "At a charge of −2, it has 2 Se at 1.86 Å, 1 Mg at 2.02 Å and 2 O at 2.24 Å. At a charge of 0, it has 1 O at 1.45 Å and 1 Se at 1.72 Å. At a charge of +1, with one unpaired electron and 70% of the atoms' spin on one O, it has 1 O at 1.38 Å. At a charge of +2, it has 1 O at 1.32 Å.", "Formation energy, not settled: 2.86 eV with the Fermi level in mid-gap (1.48 eV at the valence-band top and −0.17 eV at the conduction-band bottom), with a chemical potential, counted from the element at 0 K, of −0.45 eV for O, in equilibrium with solid MgSeO₃ (structure by analogy). By these energies the crystal can't form from O₂ at 1000 K and 1 bar (−1.10 eV for O), so the growth that needs the least of that gas is taken, whether or not it is the best. Where the energy is below zero, the defect would form until it had moved the Fermi level.", "At a charge of −2 the defect can capture a hole from the valence-band top, which frees 3.71 eV. Its luminescence isn't settled, since its levels aren't, so these numbers are only for information. The atoms then move, by 2.9 amu^½ Å in mass-weighted distance, and give 1.22 eV to phonons, so the emission peaks at 2.48 eV. Of that relaxation, 0.39 eV is the correction for the cell's size, mostly for the ions' polarisation beyond it. The motion and its forces are only those within the cell. By the forces that set off that motion, the phonons' mean energy is 50 meV, and so the Huang–Rhys factor is 25. That makes the band 0.58 eV wide at half its height in the cold, and 0.67 eV at 300 K. The two states' parabolas cross 1.3 eV up, which is the classical barrier to capture without light. Any error in HSE06's gap passes into these energies. This capture is at the level (−1/−2), 3.71 eV above the valence-band top and 1.64 eV below the conduction-band bottom. That isn't among the levels above, since the state at a charge of −1 misses being stable by 0.12 eV where it comes nearest. In that state, with one unpaired electron and 70% of the atoms' spin on one O, it has 2 Se at 1.97 to 2.03 Å, 1 Mg at 2.14 Å and 4 O at 2.23 to 2.28 Å.", "At a charge of 0 at least one starting structure didn't settle, or rearranged the whole cell, and is left out. That near the valence-band top, and at so high a charge, (+2/+1) may not lie in the gap at all, given the error of the correction for the cell's size."]}, "run_times": {"this_property": ["Our DFT code, r²SCAN single point (12 atoms, 60 k-points): 7 s on 4 vCPUs (AMD EPYC).", "Our DFT code, HSE06 single point with band energies (12 atoms, 45 k-points, bands at 2 k-points): 25 s on 16 vCPUs (AMD EPYC).", "Our DFT code, r²SCAN single point with band energies (12 atoms, 180 k-points, bands at 4 k-points): 11 s on 4 vCPUs (AMD EPYC).", "Our DFT code, r²SCAN DFPT Γ-point phonons, permittivity and Born charges with their ground state (12 atoms, 60 k-points, further k-points of its own for the field's response): 22 s on 16 vCPUs (AMD EPYC).", "pydefect, finite-size charge corrections, 17 runs: 2 to 3 s each on 4 vCPUs (AMD EPYC), summing to 45 s.", "Its runs, timed or not, include those on the perfect crystal, and any on an element, but not those behind its hull of competing phases."]}}